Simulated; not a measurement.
{"formula": "C18H13AuFP", "space_group": "P-1", "property": "electric field gradients and quadrupole couplings", "method": {"name": "r²SCAN+rVV10", "program": "dft", "known_error": "These runs use's own PAW data, which differ from the ground state's."}, "notes": ["The gradients are for atoms at rest. Vzz is the tensor's principal value of largest size. A coupling is the size of eQVzz/h, for the isotope's tabulated quadrupole moment Q (Stone, IAEA, INDC(NDS)-0833, 2021). A site's number counts its element's sites in the structure's order.", "Spin–orbit coupling is left out, which can move the gradients at and beside Au. In our tests it moved some heavy elements' by next to nothing, and Bi's in Bi₂Se₃ by over half.", "Our tests had no ²H. Where water or a CH₃, NH₃ or NH₄ group turns, a measured coupling is an average, and can be far smaller.", "The remaining notes are on the crystal's structure and ground state.", "In a crystal of molecules, the gap in r²SCAN+rVV10 was typically 35 to 45% narrower than by G₀W₀ in our tests."], "caution": "Some of these results are doubtful; see the notes after them.", "structure": {"cell": {"a": 9.147, "b": 9.649, "c": 10.041, "alpha": 87.78, "beta": 79.12, "gamma": 55.77}, "sites": [["Au", "2i", 0.1457, 0.3788, 0.0653], ["C", "2i", 0.0473, 0.3394, 0.3636], ["C", "2i", 0.0186, 0.5701, 0.7465], ["C", "2i", 0.0577, 0.6552, 0.5151], ["C", "2i", 0.122, 0.8116, 0.1807], ["C", "2i", 0.1389, 0.9421, 0.206], ["C", "2i", 0.2085, 0.4588, 0.7236], ["C", "2i", 0.2442, 0.5486, 0.4989], ["C", "2i", 0.3269, 0.0938, 0.6481], ["C", "2i", 0.3367, 0.118, 0.7814], ["C", "2i", 0.3348, 0.9529, 0.6082], ["C", "2i", 0.2751, 0.6471, 0.1545], ["C", "2i", 0.3583, -0.0021, 0.8727], ["C", "2i", 0.3552, 0.8342, 0.6999], ["C", "2i", 0.3688, 0.8561, 0.8321], ["C", "2i", 0.3198, 0.4488, 0.6022], ["C", "2i", 0.3085, 0.9091, 0.2035], ["C", "2i", 0.4445, 0.614, 0.1503], ["C", "2i", 0.4623, 0.7451, 0.1742], ["P", "2i", 0.3108, 0.3058, 0.8458], ["H", "2i", -0.0051, 0.732, 0.4352], ["H", "2i", -0.0097, 0.8373, 0.1813], ["H", "2i", 0.0204, 0.0704, 0.227], ["H", "2i", 0.2616, 0.5445, 0.1368], ["H", "2i", 0.3229, 0.9376, 0.5051], ["H", "2i", 0.31, 0.1853, 0.5757], ["H", "2i", 0.3623, 0.0178, 0.9771], ["H", "2i", 0.3581, 0.726, 0.6688], ["H", "2i", 0.3838, 0.7657, 0.9054], ["H", "2i", 0.3292, 0.5412, 0.4045], ["H", "2i", 0.3207, 1.0115, 0.2228], ["H", "2i", 0.4652, 0.3619, 0.5881], ["H", "2i", 0.436, 0.5137, 0.8722], ["F", "2i", 0.2294, 0.2362, 0.3529]], "relaxed_in": "r²SCAN+rVV10", "starting_structure": "a measured one from the Crystallography Open Database"}, "values": {"sites": {"Au": {"Vzz_1e21_V_per_m2": -82.0, "asymmetry": 0.18, "Vzz_axis": "along its bonds to C and P", "isotope": "197Au", "quadrupole_coupling_size_MHz": 1085, "highest_NQR_line_MHz": 545}, "C1": {"Vzz_1e21_V_per_m2": -4.58, "asymmetry": 0.69}, "C2": {"Vzz_1e21_V_per_m2": 3.67, "asymmetry": 0.38}, "C3": {"Vzz_1e21_V_per_m2": 2.87, "asymmetry": 0.19}, "C4": {"Vzz_1e21_V_per_m2": 3.57, "asymmetry": 0.04}, "C5": {"Vzz_1e21_V_per_m2": 3.4, "asymmetry": 0.09}, "C6": {"Vzz_1e21_V_per_m2": 1.94, "asymmetry": 0.92}, "C7": {"Vzz_1e21_V_per_m2": 3.17, "asymmetry": 0.07}, "C8": {"Vzz_1e21_V_per_m2": 3.41, "asymmetry": 0.13}, "C9": {"Vzz_1e21_V_per_m2": 2.25, "asymmetry": 0.79}, "C10": {"Vzz_1e21_V_per_m2": 3.2, "asymmetry": 0.13}, "C11": {"Vzz_1e21_V_per_m2": 3.35, "asymmetry": 0.07}, "C12": {"Vzz_1e21_V_per_m2": 3.34, "asymmetry": 0.11}, "C13": {"Vzz_1e21_V_per_m2": 3.4, "asymmetry": 0.14}, "C14": {"Vzz_1e21_V_per_m2": 3.28, "asymmetry": 0.1}, "C15": {"Vzz_1e21_V_per_m2": 2.82, "asymmetry": 0.16}, "C16": {"Vzz_1e21_V_per_m2": 3.36, "asymmetry": 0.15}, "C17": {"Vzz_1e21_V_per_m2": 3.0, "asymmetry": 0.15}, "C18": {"Vzz_1e21_V_per_m2": 2.4, "asymmetry": 0.65}, "P": {"Vzz_1e21_V_per_m2": -7.1, "asymmetry": 0.11}, "H1": {"Vzz_1e21_V_per_m2": 2.76, "asymmetry": 0.06, "isotope": "2H", "quadrupole_coupling_size_MHz": 0.191, "highest_NQR_line_MHz": 0.146}, "H2": {"Vzz_1e21_V_per_m2": 2.74, "asymmetry": 0.06, "isotope": "2H", "quadrupole_coupling_size_MHz": 0.19, "highest_NQR_line_MHz": 0.145}, "H3": {"Vzz_1e21_V_per_m2": 2.75, "asymmetry": 0.06, "isotope": "2H", "quadrupole_coupling_size_MHz": 0.19, "highest_NQR_line_MHz": 0.146}, "H4": {"Vzz_1e21_V_per_m2": 2.63, "asymmetry": 0.06, "isotope": "2H", "quadrupole_coupling_size_MHz": 0.182, "highest_NQR_line_MHz": 0.139}, "H5": {"Vzz_1e21_V_per_m2": 2.74, "asymmetry": 0.06, "isotope": "2H", "quadrupole_coupling_size_MHz": 0.19, "highest_NQR_line_MHz": 0.145}, "H6": {"Vzz_1e21_V_per_m2": 2.7, "asymmetry": 0.06, "isotope": "2H", "quadrupole_coupling_size_MHz": 0.187, "highest_NQR_line_MHz": 0.143}, "H7": {"Vzz_1e21_V_per_m2": 2.73, "asymmetry": 0.07, "isotope": "2H", "quadrupole_coupling_size_MHz": 0.189, "highest_NQR_line_MHz": 0.145}, "H8": {"Vzz_1e21_V_per_m2": 2.73, "asymmetry": 0.06, "isotope": "2H", "quadrupole_coupling_size_MHz": 0.189, "highest_NQR_line_MHz": 0.144}, "H9": {"Vzz_1e21_V_per_m2": 2.77, "asymmetry": 0.07, "isotope": "2H", "quadrupole_coupling_size_MHz": 0.191, "highest_NQR_line_MHz": 0.147}, "H10": {"Vzz_1e21_V_per_m2": 2.77, "asymmetry": 0.06, "isotope": "2H", "quadrupole_coupling_size_MHz": 0.191, "highest_NQR_line_MHz": 0.146}, "H11": {"Vzz_1e21_V_per_m2": 2.67, "asymmetry": 0.07, "isotope": "2H", "quadrupole_coupling_size_MHz": 0.185, "highest_NQR_line_MHz": 0.142}, "H12": {"Vzz_1e21_V_per_m2": 2.76, "asymmetry": 0.08, "isotope": "2H", "quadrupole_coupling_size_MHz": 0.191, "highest_NQR_line_MHz": 0.147}, "H13": {"Vzz_1e21_V_per_m2": 2.74, "asymmetry": 0.08, "isotope": "2H", "quadrupole_coupling_size_MHz": 0.19, "highest_NQR_line_MHz": 0.146}, "F": {"Vzz_1e21_V_per_m2": 26.6, "asymmetry": 0.19}}}, "ground_state": {"method": "r²SCAN+rVV10", "program": "dft", "energy_above_hull_meV_per_atom": 217, "magnetic_order": "none"}, "notes_on_the_results": {"notes": ["By Löwdin's projections in the DFT code, Au's d orbitals hold 9.62 electrons, and dxy + dx²−y² − (dxz + dyz)/2 − dz² is +0.28, with z along the axis of Vzz. These counts move charge from anions to cations, so they compare only between sites with like neighbours, and to about 0.03 electron. A positive imbalance makes Vzz more positive, but uneven p orbitals, which aren't counted, often outweigh it.", "The gradient at Au is less sure than the known error says. Those of linear gold(I) were 11 to 38% too small, and those of square-planar gold(III) up to 1.9 mm/s off, most of all where the measured one is near zero.", "Where the asymmetry is near 1, Vzz's sign and axis say little.", "The remaining notes are on the crystal's structure and ground state.", "The crystal's relaxation moved far from the starting structure."]}, "run_times": {"this_property": ["r²SCAN+rVV10 single point with electric field gradients (68 atoms, 60 k-points): 78 s on 4 vCPUs (Intel Xeon).", "r²SCAN+rVV10 single point (68 atoms, 60 k-points): 80 s on 16 vCPUs (Intel Xeon).", "Together these used 27 vCPU-minutes."]}}